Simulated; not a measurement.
{"formula": "Cu3Ag2Au4", "space_group": "C2/m", "property": "Bader charges", "method": {"name": "r²SCAN, with Bader's analysis of the density", "program": "our DFT code", "known_error": "In our tests on over 100 crystals, our DFT code's and VASP's mean charges of an element differed by 0.01 e in the median, and by about 0.3 e at most, in perchlorates, where our DFT code's match a calculation with all the electrons."}, "notes": ["Sites are numbered by element in the order of the structure's list, and are given only where an element's atoms differ by 0.05 e or more.", "A Bader charge is not an oxidation state: in a salt it's usually smaller, and in an alloy it also counts how the atoms share the space.", "Our own script averages the atoms' charges, and gives any maximum of the density on a bond between two like atoms of a non-metal or metalloid to those atoms.", "Electrons between the atoms, as in an electride, count as an atom's unless the density has a maximum there.", "The values leave out spin–orbit coupling."], "values": {"mean_charges_e": {"Cu": 0.32, "Ag": 0.16, "Au": -0.32}, "charges_of_unlike_sites_e": {"Cu1": 0.36, "Cu2": 0.3, "Au1": -0.36, "Au2": -0.28}, "mean_basin_volumes_Å3": {"Cu": 11.7, "Ag": 15.3, "Au": 18.5}}, "structure": {"cell": {"a": 8.874, "b": 4.081, "c": 8.289, "beta": 111.23}, "sites": [["Cu", "2a", 0, 0, 0], ["Cu", "4i", 0.346, 0, 0.4454], ["Ag", "4i", 0.319, 0, 0.7647], ["Au", "4i", 0.0231, 0, 0.3429], ["Au", "4i", 0.3384, 0, 0.1133]], "relaxed_in": "r²SCAN", "starting_structure": "a calculated one from the Alexandria database"}, "ground_state": {"method": "r²SCAN", "program": "our DFT code", "energy_above_hull_meV_per_atom": 49, "magnetic_order": "none"}, "run_times": {"this_property": ["Our DFT code, r²SCAN single point with Bader charges (9 atoms, 675 k-points): 20 s on 16 vCPUs (AMD EPYC)."]}}